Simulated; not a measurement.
{"formula": "La3GaBr3", "space_group": "Pm-3m", "property": "optical response and colour of a metal", "method": {"name": "r²SCAN+rVV10", "program": "dft", "known_error": "In our tests on 21 metals, its reflectance near 633 nm missed the measured one by 4 percentage points in the median, but by 19 to 28 in copper, TiN and AuAl₂, and in an earlier test by 38 in VN."}, "notes": ["The spectrum is that of independent particles, without local fields or spin–orbit coupling. The free electrons' damping isn't calculated, but taken as 0.1 eV. The transitions between bands are smeared by 0.1 eV, and their lifetimes, which would smooth peaks and dips, are left out.", "A reflectance is a flat surface's at normal incidence, and the colour is that of its mirror reflection in daylight. They and ε are means over polarisations. The film is free-standing and has that mean ε, and the sunlight is AM1.5G. The sphere is far smaller than the wavelength, and a value for a range is a mean over photon energy.", "r²SCAN+rVV10 misplaces the f levels of La, so the transitions from or to them are unreliable.", "The lowest plasmon is taken as the first energy at which ε₁ rises through zero with an ε₂ under 2, or under 5 if that zero is sharp. The strongest peak of energy loss can lie far higher. Over 8 eV ε₁ often grazes zero, so the plasmon can be many eV wide, and another zero could have counted. Its energy hasn't been tested against measurement."], "values": {"unscreened_plasma_energy_of_free_electrons_eV": 2.43, "lowest_plasmon_eV": 11.01, "interband_onset_eV": null, "reflectance_percent": {"450 nm": 32, "550 nm": 34, "633 nm": 38, "650 nm": 39}, "permittivity_at_633_nm": {"ε1": -0.14, "ε2": 7.7}, "interband_ε2": {"0.5 eV": 15, "0.75 eV": 14, "1 eV": 12, "1.25 eV": 16, "1.5 eV": 12, "2 eV": 7.4, "3 eV": 3.8, "5 eV": 3.6}, "plasmonic_quality_−ε1/ε2_at_633_nm": 0.02, "colour_CIELAB": {"L*": 65, "a*": 3, "b*": 4, "C*": 5}, "sunlight_absorbed_by_an_opaque_piece_percent": 60, "daylight_through_a_10_nm_film_percent": 53, "absorption_of_a_small_sphere_in_water_um2_per_um3": {"400 to 700 nm": 32, "700 to 1350 nm": 10}, "mean_interband_ε2_from_800_to_2500_nm": 14}, "structure": {"cell": {"a": 6.107}, "sites": [["La", "3c", 0, 0.5, 0.5], ["Ga", "1b", 0.5, 0.5, 0.5], ["Br", "3d", 0.5, 0, 0]], "relaxed_in": "r²SCAN+rVV10", "starting_structure": "a measured one from the Crystallography Open Database"}, "ground_state": {"method": "r²SCAN+rVV10", "program": "dft", "energy_above_hull_meV_per_atom": 0, "magnetic_order": "none"}, "notes_on_the_results": {"notes": ["The mean ε₁ first rises through zero at 0.74 eV, but with an ε₂ of 15 that is too damped to count as a plasmon. The lowest zero that is sharp, or has little loss, is the plasmon at 11.01 eV.", "Up to 8 eV, the mean ε₂ of the transitions between bands has local peaks of 17 at 1.2 eV and 4.5 at 4.4 eV. It is already over 1 at 0.3 eV, the lowest energy that is looked at, so no onset is given. A clear window, in which it stays under 1 just above the plasmon, is looked for only where the plasmon lies under 5 eV.", "Between 0.5 and 5 eV, a small sphere of it in water absorbs with its most prominent peak at 2.96 eV, where its cross-section for each volume is 44 μm² per μm³ and ε is 0.09 + 4.0i. By 5 eV that cross-section has risen further, to 58. The sphere's plasmon needs ε₁ near −3.5 and a small ε₂."]}, "run_times": {"this_property": ["r²SCAN+rVV10 single point with independent-particle optics (7 atoms, 256 k-points, 98 empty bands): 4.8 min on 4 vCPUs (AMD EPYC)."]}}